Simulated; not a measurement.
{"formula": "Na2SnF6", "space_group": "P4_2/mnm", "property": "orbital make-up of the electronic states", "method": {"name": "r²SCAN, with Löwdin's projections of the states", "program": "our DFT code", "known_error": "In our tests on 61 crystals, our DFT code and VASP agreed within 0.05 eV on a centre and 1 point on a share nine times in ten, but another choice of orbitals often changes a share by 10 to 60% of itself, and typically moves a centre by 0.1 eV, or by 0.3 for an early metal's d and 0.7 for a metal's p."}, "notes": ["Our DFT code projects the states on free atoms' orbitals, made orthogonal by Löwdin's method, and our own script averages over energy, so counts and shares are approximate.", "A shell's centre is the mean energy of the middle 80% of its filled states, over all its element's atoms, and its marks are the means around their 10% and 90% points. Its count includes its share of the bonds, so a formally empty shell has one too.", "What a shell has below the lowest energy that is counted, as in the 2s bands of N, O and F, is left out, so its count can be short.", "Energies are from the valence-band top, and states are counted down to −12 eV, or −17 for Sn 5s. A shell may have gaps between its marks, so its centre is a mean and needn't be a level. Weight in a distant band can pull a mark far out, and the centre too.", "The shares of the highest filled and the lowest empty state are means over any states that are degenerate with them. Those within 0.3 eV can differ, since a flatter band nearby can outweigh that state.", "These states are calculated without spin–orbit coupling, which would split Sn 5p.", "The remaining notes are on the crystal's structure and ground state.", "The gap of a halide in r²SCAN is typically 25 to 35% too narrow, by our tests."], "caution": "Some of these results are doubtful; see the notes after them.", "structure": {"cell": {"a": 5.043, "c": 10.069}, "sites": [["Na", "4e", 0, 0, 0.3363], ["Sn", "2a", 0, 0, 0], ["F", "4f", 0.2772, 0.2772, 0], ["F", "8j", 0.3135, 0.3135, 0.3549]], "relaxed_in": "r²SCAN", "starting_structure": "a calculated one from the Materials Project"}, "values": {"filled_shells": {"Sn 5s": {"electrons_per_atom": 0.5, "centre_eV": -4.94, "lower_mark_eV": -5.0, "upper_mark_eV": -4.9}, "Sn 5p": {"electrons_per_atom": 0.7, "centre_eV": -2.67, "lower_mark_eV": -2.9, "upper_mark_eV": -1.8}, "F 2p": {"electrons_per_atom": 5.7, "centre_eV": -1.1, "lower_mark_eV": -2.9, "upper_mark_eV": -0.3}}, "shares_within_0.3_eV_of_the_valence_band_top_percent": {"F 2p": 100}, "shares_within_0.3_eV_of_the_conduction_band_bottom_percent": {"Sn 5s": 31, "F 2p": 17, "the rest": 52}, "shares_of_the_highest_filled_state_percent": {"F 2p": 100}, "shares_of_the_lowest_empty_state_percent": {"Sn 5s": 29, "F 2p": 15, "the rest": 56}}, "ground_state": {"method": "r²SCAN", "program": "our DFT code", "energy_above_hull_meV_per_atom": 0, "magnetic_order": "none"}, "notes_on_the_results": {"notes": ["The rest of the states lies in shells that aren't named, such as most elements' outer s, or in no orbital, as between the atoms. At the conduction-band bottom it is so large that the named shells are a poor description. Most metals' empty p shells aren't projected on, so their neighbours' counts and shares take in part of that weight."]}, "run_times": {"this_property": ["Our DFT code, r²SCAN single point with density of states (18 atoms, 75 k-points, 726-point k-mesh for the density of states): 15 s on 16 vCPUs (AMD EPYC)."]}}